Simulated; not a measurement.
{"formula": "Ca4PtSn3", "space_group": "Pmm2", "property": "optical response and colour of a metal", "method": {"name": "r²SCAN", "program": "dft", "known_error": "In our tests on 21 metals, its reflectance near 633 nm missed the measured one by 4 percentage points in the median, but by 19 to 28 in copper, TiN and AuAl₂, and in an earlier test by 38 in VN."}, "notes": ["The spectrum is that of independent particles, without local fields or spin–orbit coupling. The free electrons' damping isn't calculated, but taken as 0.1 eV. The transitions between bands are smeared by 0.1 eV, and their lifetimes, which would smooth peaks and dips, are left out.", "A reflectance is a flat surface's at normal incidence, and the colour is that of its mirror reflection in daylight. They and ε are means over polarisations. The film is free-standing and has that mean ε, and the sunlight is AM1.5G. The sphere is far smaller than the wavelength, and a value for a range is a mean over photon energy. The dip is the lowest clear local minimum from 390 to 750 nm, and its place is only rough.", "The lowest plasmon is taken as the first energy at which ε₁ rises through zero with an ε₂ under 2, or under 5 if that zero is sharp. The strongest peak of energy loss can lie far higher. Over 8 eV ε₁ often grazes zero, so the plasmon can be many eV wide, and another zero could have counted. Its energy hasn't been tested against measurement."], "structure": {"cell": {"a": 4.392, "b": 4.712, "c": 11.163}, "sites": [["Ca", "1a", 0, 0, 0], ["Ca", "1b", 0, 0.5, 0.4631], ["Ca", "1c", 0.5, 0, 0.6998], ["Ca", "1d", 0.5, 0.5, 0.205], ["Pt", "1a", 0, 0, 0.2717], ["Sn", "1b", 0, 0.5, 0.7528], ["Sn", "1c", 0.5, 0, 0.4043], ["Sn", "1d", 0.5, 0.5, 0.9217]], "relaxed_in": "r²SCAN", "starting_structure": "a calculated one from the Alexandria database"}, "values": {"unscreened_plasma_energy_of_free_electrons_eV": 3.07, "least_unscreened_plasma_energy_over_polarisations_eV": 1.49, "polarisation_of_plasmon_and_onset": "along a", "lowest_plasmon_eV": 11.54, "interband_onset_eV": null, "reflectance_percent": {"450 nm": 39, "550 nm": 47, "633 nm": 45, "650 nm": 44}, "permittivity_at_633_nm": {"ε1": 5.3, "ε2": 15}, "dip_in_reflectance": {"wavelength_nm": 440, "reflectance_percent": 38}, "interband_ε2": {"0.5 eV": 16, "0.75 eV": 21, "1 eV": 14, "1.25 eV": 12, "1.5 eV": 11, "2 eV": 15, "3 eV": 11, "5 eV": 6.3}, "colour_CIELAB": {"L*": 73, "a*": -2, "b*": 6, "C*": 6}, "sunlight_absorbed_by_an_opaque_piece_percent": 55, "daylight_through_a_10_nm_film_percent": 32, "width_of_hyperbolic_range_eV": 0.21, "absorption_of_a_small_sphere_in_water_um2_per_um3": {"400 to 700 nm": 17, "700 to 1350 nm": 7.7}, "mean_interband_ε2_from_800_to_2500_nm": 15}, "ground_state": {"method": "r²SCAN", "program": "dft", "energy_above_hull_meV_per_atom": 85, "magnetic_order": "none"}, "notes_on_the_results": {"notes": ["The free electrons' plasma energy is 3.07 eV (4.1 along a, 3.0 along b and 1.5 along c). The plasmon is given for light polarised along a, where the crystal conducts best. That polarisation's ε₁ first rises through zero at 1.36 eV, but with an ε₂ of 12 that is too damped to count as a plasmon. The lowest zero that is sharp, or has little loss, is the plasmon at 11.54 eV.", "Up to 8 eV, the mean ε₂ of the transitions between bands has a local peak of 15 at 2.1 eV. For light polarised along a, the ε₂ of the transitions between bands is already over 1 at 0.3 eV, the lowest energy that is looked at, so no onset is given. A clear window, in which it stays under 1 just above the plasmon, is looked for only where the plasmon lies under 5 eV.", "At 633 nm, by axis, ε is −0.81 + 17i along a, 7.5 + 9.6i along b and 9.2 + 18i along c. Depending on the polarisation, it reflects 52% along a, 36% along b and 47% along c, a contrast of 17 points by the unrounded values.", "The absorption of a small sphere of it in water has no strong, clear peak between 0.5 and 5 eV, but rises to 75 μm² per μm³ by 5 eV. The sphere's plasmon needs ε₁ near −3.5 and a small ε₂.", "From 0.43 eV to 0.64 eV the crystal is hyperbolic: ε₁ is negative for one polarisation and positive for another, and in both larger in size than ε₂. The loss matters least at 0.55 eV, where ε is −34 + 31i along a, −26 + 14i along b and 23 + 18i along c. Its lower end is set by the positive ε₁, and just beyond it ε is 17 + 17i along c. Its upper end is set by the positive ε₁, and just beyond it ε is 23 + 24i along c."]}, "run_times": {"this_property": ["r²SCAN single point with independent-particle optics (8 atoms, 252 k-points, 126-point k-mesh for the optics, 140 bands, k·p interpolation between the k-points): 3.3 min on 4 vCPUs (Intel Xeon)."]}}